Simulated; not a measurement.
{"formula": "La5Au3Al17", "space_group": "I4mm", "property": "electric field gradients and quadrupole couplings", "method": {"name": "r²SCAN", "program": "dft", "known_error": "In our tests on 74 crystals, 83 quadrupole couplings of various elements lay typically 10% from the measured ones, and within 25% four times in five, though small ones can be far off."}, "notes": ["Spin–orbit coupling is left out, which can move the gradients at and beside Au. In our tests it moved some heavy elements' by next to nothing, and Bi's in Bi₂Se₃ by over half."], "caution": "Some of these results are doubtful; see the notes after them.", "values": {"sites": null}, "structure": {"cell": {"a": 4.389, "c": 54.507}, "sites": [["La", "2a", 0, 0, 0], ["La", "2a", 0, 0, 0.1965], ["La", "2a", 0, 0, 0.3978], ["La", "2a", 0, 0, 0.5984], ["La", "2a", 0, 0, 0.7957], ["Au", "2a", 0, 0, 0.1246], ["Au", "2a", 0, 0, 0.3236], ["Au", "2a", 0, 0, 0.7242], ["Al", "2a", 0, 0, 0.0788], ["Al", "2a", 0, 0, 0.2776], ["Al", "2a", 0, 0, 0.4767], ["Al", "2a", 0, 0, 0.5236], ["Al", "2a", 0, 0, 0.6783], ["Al", "2a", 0, 0, 0.8759], ["Al", "2a", 0, 0, 0.9226], ["Al", "4b", 0, 0.5, 0.0504], ["Al", "4b", 0, 0.5, 0.1489], ["Al", "4b", 0, 0.5, 0.2482], ["Al", "4b", 0, 0.5, 0.3476], ["Al", "4b", 0, 0.5, 0.4496]], "relaxed_in": "r²SCAN", "starting_structure": "a guess, made by putting other elements into another crystal's structure, and relaxing or resizing it with learned potentials"}, "ground_state": {"method": "r²SCAN", "program": "dft", "energy_above_hull_meV_per_atom": 1, "magnetic_order": "none"}, "notes_on_the_results": {"notes": ["The gradients are for atoms at rest. Vzz is the tensor's principal value of largest size, in 10²¹ V/m², and η its asymmetry. C_Q is the size of eQVzz/h, for ¹⁹⁷Au, which has spin 3/2 and Q = +547 mb (Stone, IAEA, INDC(NDS)-0833, 2021). A site's number counts its element's sites in the structure's order. None is given as a value, since a gradient at Au didn't settle.", "At Au1, Vzz = +2.38 along c (towards a neighbouring Al) and η = 0, so ¹⁹⁷Au has C_Q = 31.4 MHz and its NQR line at 15.7 MHz. A coarser mesh of k-points changes it by 10%.", "At Au2, Vzz = +1.96 along c (towards a neighbouring Al) and η = 0, so ¹⁹⁷Au has C_Q = 25.9 MHz and its NQR line at 13.0 MHz. A coarser mesh of k-points changes it by 15%.", "The gradient at Au3 didn't settle, since its Vzz of about +0.80 changes by 0.40 on a coarser mesh of k-points.", "By Löwdin's projections, Au1's d orbitals hold 9.52 electrons, and dxy + dx²−y² − (dxz + dyz)/2 − dz² is 0.00, with z along the axis of Vzz; Au2's d orbitals hold 9.52 electrons, and dxy + dx²−y² − (dxz + dyz)/2 − dz² is −0.01, with z along the axis of Vzz. These counts move charge from anions to cations, so they compare only between sites with like neighbours, and to about 0.03 electron. A positive imbalance makes Vzz more positive, but uneven p orbitals, which aren't counted, often outweigh it.", "Vzz at other sites: La1 +3.31, La2 +6.60, La3 +5.02, La4 +6.18, La5 +6.77, Al1 −0.38, Al2 −0.47, Al3 under 0.005 in size, Al4 under 0.005 in size, Al5 −0.62, Al6 −0.14, Al7 −0.26, Al8 −2.08, Al9 +2.09, Al10 +2.12, Al11 +1.88, Al12 −1.75.", "At another element's site that isn't called unsure, a coarser mesh of k-points may change the gradient by up to a quarter, or by 0.04 × 10²¹ V/m² where it is small."]}, "run_times": {"this_property": ["r²SCAN single point with electric field gradients, 2 runs (25 atoms, 800 eV cutoff): 79 s (225 k-points) and 79 s (121 k-points) on 16 vCPUs (AMD EPYC).", "r²SCAN single point (25 atoms, 169 k-points): 31 s on 16 vCPUs (AMD EPYC).", "Together these used 50 vCPU-minutes."]}}